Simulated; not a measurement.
{"formula": "NaSO2", "space_group": "P2/c", "property": "infrared spectrum", "method": {"name": "r²SCAN, from the harmonic vibrations at Γ and the Born charges", "program": "dft", "known_error": "In our tests of r²SCAN on 200 measured infrared and Raman lines of 41 crystals, half of the frequencies were within 1.6% and nine in ten within 7%, soft ones worst, but no intensity was compared with a measurement."}, "notes": ["By symmetry, the optical modes are 12Ag + 12Bg, seen in Raman spectra alone; and 11Au + 10Bu, seen in infrared spectra alone.", "Only a few kinds of bond are examined in naming a mode's motion, so it may also stretch others.", "The lines are at their harmonic, transverse frequencies. Stability away from Γ wasn't calculated. Intensities are areas, averaged over directions and for a mole of the formula as it's written. A relative one has the largest as 100, and is null where symmetry forbids the line. Brackets give the direction of the field that is absorbed. Only the main shares of the kinetic energy are given.", "The remaining notes are on the crystal's structure and ground state.", "The gap in r²SCAN is typically 20 to 30% too narrow, by our tests."], "structure": {"cell": {"a": 6.414, "b": 6.438, "c": 6.588, "beta": 119.54}, "sites": [["Na", "4g", 0.237, 0.1506, 0.0212], ["S", "4g", 0.3073, 0.3474, 0.5705], ["O", "4g", 0.1801, 0.1895, 0.6428], ["O", "4g", 0.3833, 0.2414, 0.413]], "relaxed_in": "r²SCAN", "starting_structure": "a measured one from the Crystallography Open Database"}, "values": {"infrared_active_lines": 21, "strongest_line_cm-1": 1041, "its_intensity_km_per_mol": 628, "total_intensity_km_per_mol": 1465, "highest_polar_longitudinal_frequency_cm-1": 1134, "lines": [{"frequency_cm-1": 34, "symmetry": "Bg", "relative_intensity": null, "raman_active": true, "kinetic_energy": "Na 44%, O 43%"}, {"frequency_cm-1": 73, "symmetry": "Bg", "relative_intensity": null, "raman_active": true, "kinetic_energy": "O 48%, Na 26%, S 25%", "motion": "shifts SO₂ groups"}, {"frequency_cm-1": 82, "symmetry": "Bu (⊥ b)", "relative_intensity": 0, "raman_active": false, "kinetic_energy": "Na 55%, O 40%"}, {"frequency_cm-1": 88, "symmetry": "Au (∥ b)", "relative_intensity": 6, "raman_active": false, "kinetic_energy": "O 71%, Na 26%", "motion": "turns SO₂ groups"}, {"frequency_cm-1": 98, "symmetry": "Ag", "relative_intensity": null, "raman_active": true, "kinetic_energy": "O 60%, Na 38%"}, {"frequency_cm-1": 100, "symmetry": "Bg", "relative_intensity": null, "raman_active": true, "kinetic_energy": "S 44%, O 42%", "motion": "shifts SO₂ groups"}, {"frequency_cm-1": 112, "symmetry": "Bu (⊥ b)", "relative_intensity": 0, "raman_active": false, "kinetic_energy": "O 64%, S 31%", "motion": "shifts SO₂ groups"}, {"frequency_cm-1": 112, "symmetry": "Bg", "relative_intensity": null, "raman_active": true, "kinetic_energy": "O 41%, S 38%, Na 21%"}, {"frequency_cm-1": 130, "symmetry": "Au (∥ b)", "relative_intensity": 0, "raman_active": false, "kinetic_energy": "O 55%, S 30%", "motion": "shifts SO₂ groups"}, {"frequency_cm-1": 141, "symmetry": "Ag", "relative_intensity": null, "raman_active": true, "kinetic_energy": "O 49%, S 27%, Na 25%", "motion": "shifts SO₂ groups"}, {"frequency_cm-1": 143, "symmetry": "Ag", "relative_intensity": null, "raman_active": true, "kinetic_energy": "S 43%, O 41%, Na 16%", "motion": "shifts SO₂ groups"}, {"frequency_cm-1": 166, "symmetry": "Au (∥ b)", "relative_intensity": 2, "raman_active": false, "kinetic_energy": "Na 53%, O 39%"}, {"frequency_cm-1": 166, "symmetry": "Ag", "relative_intensity": null, "raman_active": true, "kinetic_energy": "O 46%, Na 39%"}, {"frequency_cm-1": 167, "symmetry": "Bu (⊥ b)", "relative_intensity": 0, "raman_active": false, "kinetic_energy": "Na 41%, O 41%, S 18%"}, {"frequency_cm-1": 177, "symmetry": "Bg", "relative_intensity": null, "raman_active": true, "kinetic_energy": "O 47%, Na 42%"}, {"frequency_cm-1": 190, "symmetry": "Ag", "relative_intensity": null, "raman_active": true, "kinetic_energy": "Na 65%, O 28%"}, {"frequency_cm-1": 206, "symmetry": "Bu (⊥ b)", "relative_intensity": 8, "raman_active": false, "kinetic_energy": "Na 70%, S 19%"}, {"frequency_cm-1": 208, "symmetry": "Au (∥ b)", "relative_intensity": 8, "raman_active": false, "kinetic_energy": "Na 61%, O 28%"}, {"frequency_cm-1": 210, "symmetry": "Bg", "relative_intensity": null, "raman_active": true, "kinetic_energy": "Na 69%, S 19%"}, {"frequency_cm-1": 235, "symmetry": "Au (∥ b)", "relative_intensity": 0, "raman_active": false, "kinetic_energy": "Na 74%, O 25%"}, {"frequency_cm-1": 237, "symmetry": "Bu (⊥ b)", "relative_intensity": 11, "raman_active": false, "kinetic_energy": "Na 64%, O 24%"}, {"frequency_cm-1": 244, "symmetry": "Ag", "relative_intensity": null, "raman_active": true, "kinetic_energy": "Na 78%, O 22%"}, {"frequency_cm-1": 248, "symmetry": "Bg", "relative_intensity": null, "raman_active": true, "kinetic_energy": "Na 70%, O 20%"}, {"frequency_cm-1": 266, "symmetry": "Bu (⊥ b)", "relative_intensity": 1, "raman_active": false, "kinetic_energy": "O 91%", "motion": "turns SO₂ groups"}, {"frequency_cm-1": 267, "symmetry": "Bg", "relative_intensity": null, "raman_active": true, "kinetic_energy": "O 88%", "motion": "turns SO₂ groups"}, {"frequency_cm-1": 268, "symmetry": "Au (∥ b)", "relative_intensity": 0, "raman_active": false, "kinetic_energy": "O 45%, Na 28%, S 28%", "motion": "shifts SO₂ groups"}, {"frequency_cm-1": 269, "symmetry": "Ag", "relative_intensity": null, "raman_active": true, "kinetic_energy": "O 45%, S 28%, Na 28%", "motion": "shifts SO₂ groups"}, {"frequency_cm-1": 303, "symmetry": "Ag", "relative_intensity": null, "raman_active": true, "kinetic_energy": "O 63%, S 26%", "motion": "turns SO₂ groups"}, {"frequency_cm-1": 304, "symmetry": "Au (∥ b)", "relative_intensity": 0, "raman_active": false, "kinetic_energy": "O 56%, S 28%, Na 16%", "motion": "turns SO₂ groups"}, {"frequency_cm-1": 370, "symmetry": "Ag", "relative_intensity": null, "raman_active": true, "kinetic_energy": "S 65%, O 34%", "motion": "turns SO₂ groups"}, {"frequency_cm-1": 373, "symmetry": "Au (∥ b)", "relative_intensity": 0, "raman_active": false, "kinetic_energy": "S 65%, O 35%", "motion": "turns SO₂ groups"}, {"frequency_cm-1": 418, "symmetry": "Bu (⊥ b)", "relative_intensity": 11, "raman_active": false, "kinetic_energy": "O 64%, S 34%", "motion": "turns SO₂ groups"}, {"frequency_cm-1": 419, "symmetry": "Bg", "relative_intensity": null, "raman_active": true, "kinetic_energy": "O 65%, S 34%", "motion": "turns SO₂ groups"}, {"frequency_cm-1": 502, "symmetry": "Ag", "relative_intensity": null, "raman_active": true, "kinetic_energy": "O 79%, S 21%", "motion": "bends SO₂ groups"}, {"frequency_cm-1": 503, "symmetry": "Au (∥ b)", "relative_intensity": 5, "raman_active": false, "kinetic_energy": "O 74%, S 26%", "motion": "bends SO₂ groups"}, {"frequency_cm-1": 538, "symmetry": "Bu (⊥ b)", "relative_intensity": 1, "raman_active": false, "kinetic_energy": "O 62%, S 38%", "motion": "bends SO₂ groups"}, {"frequency_cm-1": 539, "symmetry": "Bg", "relative_intensity": null, "raman_active": true, "kinetic_energy": "O 62%, S 38%", "motion": "bends SO₂ groups"}, {"frequency_cm-1": 914, "symmetry": "Bg", "relative_intensity": null, "raman_active": true, "kinetic_energy": "O 72%, S 28%", "motion": "stretches S–O symmetrically"}, {"frequency_cm-1": 915, "symmetry": "Bu (⊥ b)", "relative_intensity": 57, "raman_active": false, "kinetic_energy": "O 72%, S 28%", "motion": "stretches S–O symmetrically"}, {"frequency_cm-1": 1021, "symmetry": "Au (∥ b)", "relative_intensity": 19, "raman_active": false, "kinetic_energy": "O 68%, S 32%", "motion": "stretches S–O"}, {"frequency_cm-1": 1033, "symmetry": "Ag", "relative_intensity": null, "raman_active": true, "kinetic_energy": "O 70%, S 30%", "motion": "stretches S–O"}, {"frequency_cm-1": 1041, "symmetry": "Bu (⊥ b)", "relative_intensity": 100, "raman_active": false, "kinetic_energy": "O 59%, S 41%", "motion": "stretches S–O antisymmetrically"}, {"frequency_cm-1": 1049, "symmetry": "Ag", "relative_intensity": null, "raman_active": true, "kinetic_energy": "O 65%, S 35%", "motion": "stretches S–O"}, {"frequency_cm-1": 1062, "symmetry": "Au (∥ b)", "relative_intensity": 2, "raman_active": false, "kinetic_energy": "O 66%, S 34%", "motion": "stretches S–O"}, {"frequency_cm-1": 1074, "symmetry": "Bg", "relative_intensity": null, "raman_active": true, "kinetic_energy": "O 60%, S 40%", "motion": "stretches S–O antisymmetrically"}]}, "ground_state": {"method": "r²SCAN", "program": "dft", "energy_above_hull_meV_per_atom": 185, "magnetic_order": "none"}, "notes_on_the_results": {"notes": ["The Born charges, as means over directions and each element's atoms, are 1.16 for Na, 1.40 for S and −1.28 for O. A line's dipole needn't follow from the mean Born charges, since their principal values run from 0.01 to 2.38 for S and from −2.56 to −0.38 for O."]}, "run_times": {"this_property": ["r²SCAN DFPT Γ-point phonons, permittivity and Born charges with their ground state (16 atoms, 72 k-points, further k-points of its own for the field's response): 26 s on 16 vCPUs (AMD EPYC)."]}}